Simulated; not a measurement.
{"formula": "Sc3HfPd4", "space_group": "R-3m", "property": "relaxed structure and formation energy", "method": {"name": "r²SCAN", "program": "dft", "known_error": "On alloys and other crystals with few anions or none in our tests, it missed measured formation enthalpies by 0.05 eV per atom and volumes by 1.5% on average. Its competing phases and elements may have used any of our builds. Put on one zero, their energies agreed within 0.13 meV per atom in nine of ten, but about one magnetic run in fifty ended in another state."}, "notes": ["A learned potential took the relaxation's first steps, and DFT finished it. No distortion of lower symmetry was looked for, except any that an order of spins or orbitals brings, so the crystal may be unstable against one.", "The values with spin–orbit coupling rest on a further run, with no atom moved. All the others leave it out.", "The hull is built from a list of measured and predicted phases of these elements, in the same method. Most of those were relaxed by a learned potential and then loosely by DFT, which in a few left the potential's cell as it was.", "In our tests the cohesive energies of 22 transition metals missed by 0.4 eV per atom on average, and a compound carries its elements' errors in proportion.", "The states at the Fermi level are averaged over about 0.1 eV.", "A label such as Sc1 counts that element's sites, in the structure's order.", "The formation energy is relative to hcp Sc (ferromagnetic in r²SCAN, unlike the real metal; the moments lower that metal by about 40 meV per Sc atom), hcp Hf and fcc Pd (ferromagnetic in r²SCAN, unlike the real metal; the moments lower that metal by about 10 meV per Pd atom).", "Our list of phases has no other structure of this formula, so none was compared."], "structure": {"cell": {"a": 4.663, "c": 23.012}, "sites": [["Sc", "3a", 0, 0, 0], ["Sc", "6c", 0, 0, 0.2524], ["Hf", "3b", 0, 0, 0.5], ["Pd", "6c", 0, 0, 0.1297], ["Pd", "6c", 0, 0, 0.3804]], "relaxed_in": "r²SCAN", "before_relaxation": {"source": "a calculated one from the Alexandria database", "space_group": "R-3m", "cell": {"a": 4.691, "c": 23.042}, "sites": [["Sc", "3a", 0, 0, 0], ["Sc", "6c", 0, 0, 0.2522], ["Hf", "3b", 0, 0, 0.5], ["Pd", "6c", 0, 0, 0.1292], ["Pd", "6c", 0, 0, 0.3794]]}}, "values": {"formation_energy_eV_per_atom": -0.835, "energy_above_hull_meV_per_atom": 17, "cohesive_energy_eV_per_atom": 5.19, "band_gap_eV": 0.0, "states_at_fermi_level_per_eV_per_atom": 0.63, "unenhanced_sommerfeld_coefficient_mJ_per_K2_per_mol_of_atoms": 1.49, "density_g_per_cm3": 8.5, "volume_Å3_per_atom": 18.06, "magnetic_order": "none", "formation_energy_with_spin_orbit_eV_per_atom": -0.834, "band_gap_with_spin_orbit_eV": 0.0, "states_at_fermi_level_with_spin_orbit_per_eV_per_atom": 0.63, "dimensions_of_bonding": 3, "is_polar": false, "nearest_neighbours_Å": {"Hf–Pd": 2.75, "Sc–Pd": 2.8}, "neighbours": {"Sc1": "8 Pd (6 at 2.90 and 2 at 2.98 Å) and 6 Sc at 3.27 Å", "Sc2": "8 Pd at 2.80 to 2.94 Å, 3 Sc at 3.27 Å and 3 Hf at 3.34 Å", "Hf": "8 Pd (2 at 2.75 and 6 at 2.82 Å) and 6 Sc at 3.34 Å", "Pd1": "3 Hf at 2.82 Å, 5 Sc (1 at 2.82, 3 at 2.92 and 1 at 2.98 Å) and 6 Pd (3 at 3.18 and 3 at 3.30 Å)", "Pd2": "1 Hf at 2.75 Å, 7 Sc (3 at 2.80, 3 at 2.90 and 1 at 2.94 Å) and 3 Pd at 3.30 Å"}, "lowest_mixture_of_other_formulas": [{"formula": "ScPd", "space_group": "Pm-3m", "share_of_atoms": 0.75, "formation_energy_eV_per_atom": -0.908, "structure_is_from": "the Materials Project"}, {"formula": "HfPd", "space_group": "Cmcm", "share_of_atoms": 0.25, "formation_energy_eV_per_atom": -0.684, "structure_is_from": "the Materials Project"}], "energy_above_that_mixture_meV_per_atom": 17}, "notes_on_the_results": {"notes": ["No lower state came from starting with parallel or opposed spins."]}, "run_times": {"relaxation_and_ground_state": ["The learned potential PET-MAD, first guess at the structure, which DFT may not use (8 atoms): 12 s on 4 vCPUs (AMD EPYC).", "r²SCAN single point, 10 runs: from 10 s (8 atoms, 64 k-points, spin-polarised) to 36 s (16 atoms, 128 k-points, spin-polarised, light settings) on 4 vCPUs, summing to 3.4 min.", "r²SCAN single point (16 atoms, 128 k-points, spin-polarised, light settings): 17 s on 16 vCPUs (AMD EPYC).", "r²SCAN relaxation (8 atoms, 256 k-points, 6 steps): 19 s on 4 vCPUs (AMD EPYC).", "r²SCAN single point with band energies (8 atoms, 338 k-points, bands at 154 k-points): 24 s on 4 vCPUs (AMD EPYC).", "r²SCAN single point with density of states (8 atoms, 196 k-points, 1,568-point k-mesh for the density of states): 21 s on 4 vCPUs (AMD EPYC).", "r²SCAN+SOC single point with density of states (8 atoms, 196 k-points, 1,568-point k-mesh for the density of states): 24 s on 16 vCPUs (AMD EPYC).", "Together these used 30 vCPU-minutes."]}}